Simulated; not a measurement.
{"formula": "Y3ScO6", "space_group": "R-3", "property": "point defect", "of": {"defect": "N on O's site", "site": ["O", "18f", 0.0274, 0.2092, 0.4033]}, "method": {"name": "HSE06 supercell at one k-point, with the atoms relaxed from where r²SCAN left them after a search in PBEsol, and corrected for its size, with r²SCAN's changes of energy in a larger supercell of 180 atoms", "program": "VASP 6.6.1, with our DFT code for the band gap and the permittivities, and pydefect 0.10.1 for the correction", "known_error": "Only two deep acceptors' levels were checked, which were 0.06 and 0.13 eV deeper than measured; those tests had no larger supercell and no relaxation in the hybrid."}, "notes": ["Only the nearest neighbours are listed, so longer bonds may be left out. An element's sites are numbered in the order in which the structure lists them.", "The remaining notes are on the crystal's structure and ground state.", "The gap in r²SCAN is typically 20 to 30% too narrow, by our tests."], "caution": "Some of these results are doubtful; see the notes after them.", "structure": {"cell": {"a": 9.444, "c": 10.956}, "sites": [["Y", "18f", 0.0412, 0.267, 0.2058], ["Sc", "3a", 0, 0, 0], ["Sc", "3b", 0, 0, 0.5], ["O", "18f", 0.0278, 0.1856, 0.8797], ["O", "18f", 0.0274, 0.2092, 0.4033]], "relaxed_in": "r²SCAN", "starting_structure": "a calculated one from the Materials Cloud three-dimensional crystals database, as copied in the data set Massive Atomic Diversity"}, "values": {"host_band_gap_eV": 6.19, "stable_charges": null, "transition_levels": [{"charges": "+3/+2", "above_valence_band_eV": 1.19, "below_conduction_band_eV": 5.0}, {"charges": "+2/0", "above_valence_band_eV": null, "below_conduction_band_eV": null}, {"charges": "0/-1", "above_valence_band_eV": 2.36, "below_conduction_band_eV": 3.82}], "capture_of_a_carrier": {"charge_before": 0, "captures": "electron", "zero_phonon_line_eV": 3.82, "relaxation_energy_eV": 1.09, "mean_phonon_energy_meV": 54, "huang_rhys_factor": 20.1, "classical_barrier_to_nonradiative_capture_eV": 1.71, "emission_peak_if_radiative_eV": 2.73, "emission_width_at_300_K_eV": 0.65}}, "ground_state": {"method": "r²SCAN", "program": "our DFT code", "energy_above_hull_meV_per_atom": 0, "magnetic_order": "none"}, "notes_on_the_results": {"notes": ["Charges from +3 to −1 were calculated, in a supercell of 80 atoms whose images lie 11.0 Å apart. There, at one mean-value k-point, away from Γ, VASP relaxed 73 defect structures with PBEsol, and then, with r²SCAN, the best at each charge that the defect held. A relaxation stops, often at its first step in the second functional, once it is predicted to gain under 4 meV more in the first or 8 meV in the second, and that gain is counted. One that runs out of steps may have up to 50 meV left. The size correction (after Kumagai and Oba) uses a static permittivity of 12.2 to 13.6 by axis. Each of two sites of O had its own search through the charges. The numbers here are for the site O2, on which the defect costs least in r²SCAN, to within 0.05 eV, at a charge of 0.", "VASP then relaxed the perfect cell and five of the defect's structures in HSE06, on the same lattice. The perfect cell's atoms moved by up to 0.01 Å, which gained 0.01 eV, and the defect's structures were given the same moves beforehand. The valence-band top is the perfect cell's highest level, moved by r²SCAN's step from its k-point to the true top. The gap of 6.19 eV is HSE06's by our DFT code on r²SCAN's structure, less the 0.03 eV by which relaxing narrowed it at the cell's k-point.", "The study in r²SCAN has these doubts. The closed shell at a charge of +1 came out unstable beside a stable open one, from whose structure it wasn't started. So a lower form or spin of it may have been missed, and its energy and levels aren't settled. The hybrid started only from its structures, so a level beside a charge of +1 isn't settled here either.", "With r²SCAN, VASP also relaxed the states that are stable or nearly so in a larger supercell, of 180 atoms whose images lie 14.5 Å apart, and corrected them likewise. That changed their energies by −0.08 eV at +3, −0.05 eV at +2, −0.01 eV at +1, 0.00 eV at 0 and −0.01 eV at −1. HSE06 wasn't run in that cell, and its energies at those charges are given the same changes.", "As the Fermi level rises through the gap, the defect's charge seems to go from +3 to +2, then 0, then −1. (+3/+2) lies 1.19 eV above the valence-band top and 5.00 eV below the conduction-band bottom. (+2/0) isn't settled, and came out 1.72 eV above the valence-band top and 4.47 eV below the conduction-band bottom. It takes more than one electron at once (negative U), and there the charge +1 lies 0.37 eV higher. (0/−1) lies 2.36 eV above the valence-band top and 3.82 eV below the conduction-band bottom.", "Counting from the valence-band top, the study from r²SCAN's energies, in HSE06's gap of 6.22 eV on r²SCAN's structure, has (+3/+2) at 0.90 eV; (+2/0) at 1.62 eV; (0/−1) at 2.37 eV. Not all of that study's levels are settled.", "At a charge of −1, it has 1 Sc at 2.05 Å and 3 Y at 2.19 to 2.29 Å, where O had 1 Sc at 2.14 Å and 3 Y at 2.22 to 2.34 Å. At a charge of 0, with one unpaired electron and 71% of the atoms' spin on one N, it has 1 Sc at 2.19 Å and 3 Y at 2.29 to 2.40 Å, where O had 1 Sc at 2.14 Å and 3 Y at 2.22 to 2.34 Å. At a charge of +2, with one unpaired electron and 67% of the atoms' spin on one N, it has 1 O at 1.39 Å and 1 Sc at 2.20 Å, where O had 1 Sc at 2.14 Å and 3 Y at 2.22 to 2.34 Å (of which 3 Y are now 2.69 to 4.30 Å away), and lies 1.8 Å off the site. At a charge of +3, it has 2 O at 1.44 to 1.53 Å, 1 Sc at 2.07 Å and 1 Y at 2.38 Å, where O had 1 Sc at 2.14 Å and 3 Y at 2.22 to 2.34 Å (of which 2 Y are now 3.40 to 3.96 Å away), and lies 1.7 Å off the site.", "At a charge of +1 it can rearrange, but the best such structure that was found misses being stable by 0.37 eV where it comes nearest: it has 1 O at 1.54 Å, 1 Sc at 2.16 Å and 3 Y at 2.33 to 2.37 Å, where O had 1 Sc at 2.14 Å and 3 Y at 2.22 to 2.34 Å, and one O atom has moved 1.2 Å towards the defect's site.", "The defect's own relaxation in HSE06 gained 0.03 eV at +3, 0.02 eV at +2, 0.01 eV at +1, 0.01 eV at 0 and 0.00 eV at −1.", "At a charge of 0 the defect can capture an electron from the conduction-band bottom, which frees 3.82 eV. The atoms then move, by 2.0 amu^½ Å in mass-weighted distance, and give 1.09 eV to phonons, so the emission peaks at 2.73 eV. Of that relaxation, 0.36 eV is the correction for the cell's size, mostly for the ions' polarisation beyond it. The motion and its forces are only those within the cell. By the forces that set off that motion, the phonons' mean energy is 54 meV, and so the Huang–Rhys factor is 20. That makes the band 0.57 eV wide at half its height in the cold, and 0.65 eV at 300 K. The two states' parabolas cross 1.7 eV up, which is the classical barrier to capture without light. Any error in HSE06's gap passes into these energies. Stiff modes rule the phonons' mean energy, so the Huang–Rhys factor is a lower bound. In our one test, HSE06 put the emission of C in GaN 0.6 eV too low.", "The levels on the other site are only for information, and are from r²SCAN's energies in the first supercell, counted from HSE06's valence-band top. On O1 it costs 0.09 eV more in mid-gap, and has (+3/+2) at 0.59 eV; (+2/0) at 1.64 eV; (0/−1) at 2.38 eV.", "HSE06 often makes so wide a gap too narrow, by a few tenths of an eV or, in the widest, by over 2 eV, so levels may lie further from one edge or both than is given, and one just inside the true gap may be missed."]}, "run_times": {"this_property": ["Our DFT code, r²SCAN single point (20 atoms, 54 k-points): 10 s on 4 vCPUs (Intel Xeon 6975P-C).", "Our DFT code, HSE06 single point with band energies (20 atoms, 3×3×3 k-mesh, bands at 6 k-points): 87 s on 16 vCPUs (AMD EPYC).", "Our DFT code, r²SCAN single point with band energies (20 atoms, 81 k-points, bands at 4 k-points): 8 s on 4 vCPUs (AMD EPYC 9R45).", "Our DFT code, r²SCAN DFPT Γ-point phonons, permittivity and Born charges with their ground state (20 atoms, 54 k-points, further k-points of its own for the field's response): 1.7 min on 16 vCPUs (Intel Xeon).", "pydefect, finite-size charge corrections, 84 runs: 1 to 4 s each on 4 vCPUs, summing to 3.6 min.", "Its runs, timed or not, include those on the perfect crystal, and the semilocal search for the defect's structures."]}}